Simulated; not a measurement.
{"formula": "Sc3Ir2Ga9", "space_group": "Immm", "property": "relaxed structure and formation energy", "method": {"name": "r²SCAN", "program": "dft", "known_error": "On alloys and other crystals with few anions or none in our tests, it missed measured formation enthalpies by 0.05 eV per atom and volumes by 1.5% on average. Its competing phases and elements may have used any of our builds. Put on one zero, their energies agreed within 0.13 meV per atom in nine of ten, but about one magnetic run in fifty ended in another state."}, "notes": ["A learned potential took the relaxation's first steps, and DFT finished it. No distortion of lower symmetry was looked for, except any that an order of spins or orbitals brings, so the crystal may be unstable against one.", "The values with spin–orbit coupling rest on a further run, with no atom moved. All the others leave it out.", "The hull is built from a list of measured and predicted phases of these elements, in the same method. Most of those were relaxed by a learned potential and then loosely by DFT, which in a few left the potential's cell as it was.", "In our tests the cohesive energies of 22 transition metals missed by 0.4 eV per atom on average, and a compound carries its elements' errors in proportion.", "The states at the Fermi level are averaged over about 0.1 eV.", "A label such as Sc1 counts that element's sites, in the structure's order.", "The formation energy is relative to hcp Sc (ferromagnetic in r²SCAN, unlike the real metal; the moments lower that metal by about 40 meV per Sc atom), fcc Ir and α-Ga.", "Our list of phases has no other structure of this formula, so none was compared."], "structure": {"cell": {"a": 4.145, "b": 9.336, "c": 11.878}, "sites": [["Sc", "2a", 0, 0, 0], ["Sc", "4i", 0, 0, 0.2944], ["Ir", "4h", 0, 0.1684, 0.5], ["Ga", "2d", 0.5, 0, 0.5], ["Ga", "8l", 0, 0.2846, 0.1382], ["Ga", "8l", 0, 0.3676, 0.3496]], "relaxed_in": "r²SCAN", "before_relaxation": {"source": "a calculated one from the Alexandria database", "space_group": "Immm", "cell": {"a": 4.189, "b": 9.432, "c": 11.954}, "sites": [["Sc", "2a", 0, 0, 0], ["Sc", "4i", 0, 0, 0.2943], ["Ir", "4h", 0, 0.1672, 0.5], ["Ga", "2d", 0.5, 0, 0.5], ["Ga", "8l", 0, 0.2852, 0.1387], ["Ga", "8l", 0, 0.3677, 0.3504]]}}, "values": {"formation_energy_eV_per_atom": -0.619, "energy_above_hull_meV_per_atom": 51, "cohesive_energy_eV_per_atom": 4.32, "band_gap_eV": 0.0, "states_at_fermi_level_per_eV_per_atom": 0.25, "unenhanced_sommerfeld_coefficient_mJ_per_K2_per_mol_of_atoms": 0.6, "density_g_per_cm3": 8.29, "volume_Å3_per_atom": 16.41, "magnetic_order": "none", "formation_energy_with_spin_orbit_eV_per_atom": -0.613, "band_gap_with_spin_orbit_eV": 0.0, "states_at_fermi_level_with_spin_orbit_per_eV_per_atom": 0.26, "dimensions_of_bonding": 3, "is_polar": false, "nearest_neighbours_Å": {"Ga–Ga": 2.47, "Ir–Ga": 2.58, "Sc–Ir": 2.9, "Sc–Ga": 2.96}, "neighbours": {"Sc1": "12 Ga (8 at 3.00 and 4 at 3.12 Å) and 2 Sc at 3.50 Å", "Sc2": "2 Ir at 2.90 Å, 14 Ga at 2.96 to 3.49 Å and 1 Sc at 3.50 Å", "Ir": "8 Ga (2 at 2.58, 2 at 2.60 and 4 at 2.68 Å), 2 Sc at 2.90 Å and 1 Ir at 3.14 Å", "Ga1": "4 Ga at 2.60 Å, 4 Ir at 2.60 Å and 4 Sc at 3.20 Å", "Ga2": "4 Ga (2 at 2.52, 1 at 2.60 and 1 at 2.63 Å), 2 Ir at 2.68 Å and 4 Sc (2 at 3.00, 1 at 3.12 and 1 at 3.24 Å)", "Ga3": "4 Ga (1 at 2.47, 2 at 2.52 and 1 at 2.63 Å), 1 Ir at 2.58 Å and 4 Sc (2 at 2.96 and 2 at 3.00 Å)"}, "lowest_mixture_of_other_formulas": [{"formula": "Sc2Ir3Ga9", "space_group": "Cmcm", "share_of_atoms": 0.533, "formation_energy_eV_per_atom": -0.663, "structure_is_by_analogy": true}, {"formula": "Sc3IrGa5", "space_group": "P-62m", "share_of_atoms": 0.257, "formation_energy_eV_per_atom": -0.812, "structure_is_by_analogy": true}, {"formula": "ScGa3", "space_group": "Pm-3m", "share_of_atoms": 0.209, "formation_energy_eV_per_atom": -0.513, "structure_is_from": "the Materials Project"}], "energy_above_that_mixture_meV_per_atom": 51}, "notes_on_the_results": {"notes": ["No lower state came from starting with parallel spins.", "Its electrons could fill whole bands, but these overlap the next by at least 0.82 eV."]}, "run_times": {"relaxation_and_ground_state": ["The learned potential PET-MAD, first guess at the structure, which DFT may not use (14 atoms): 15 s on 4 vCPUs (AMD EPYC).", "r²SCAN single point, 4 runs (14 atoms): from 18 s (135 k-points, light settings) to 28 s (40 k-points, spin-polarised) on 4 vCPUs (Intel Xeon), summing to 93 s.", "r²SCAN single point (14 atoms, 432 k-points): 7 s on 16 vCPUs (AMD EPYC).", "r²SCAN relaxation (14 atoms, 160 k-points, 5 steps): 12 s on 16 vCPUs (AMD EPYC).", "r²SCAN single point with band energies (14 atoms, 288 k-points, bands at 204 k-points): 38 s on 16 vCPUs (Intel Xeon).", "r²SCAN single point with density of states (14 atoms, 81 k-points, 648-point k-mesh for the density of states): 22 s on 16 vCPUs (Intel Xeon).", "r²SCAN+SOC single point with density of states (14 atoms, 81 k-points, 648-point k-mesh for the density of states): 39 s on 16 vCPUs (AMD EPYC).", "Together these used 39 vCPU-minutes."]}}